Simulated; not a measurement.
{"formula": "LiTl2SbO6", "space_group": "R3", "property": "band gap", "method": {"name": "HSE06, without phonons or spin–orbit coupling, but for the values that name the coupling", "program": "dft", "known_error": "In our tests on 31 oxides and halides of Zn, Cd, Ga, In, Ge, Sn or Sb, HSE06's gap was nearly always narrower than the measured one, by 0.55 eV on average."}, "notes": ["The change that spin–orbit coupling makes to the gap is from HSE06 made self-consistent with it."], "structure": {"cell": {"a": 5.495, "c": 14.312}, "sites": [["Li", "3a", 0, 0, 0], ["Tl", "3a", 0, 0, 0.2307], ["Tl", "3a", 0, 0, 0.7342], ["Sb", "3a", 0, 0, 0.5156], ["O", "9b", 0.0301, 0.7311, 0.6044], ["O", "9b", 0.0518, 0.3373, 0.1106]], "relaxed_in": "r²SCAN", "starting_structure": "a calculated one from the Alexandria database"}, "values": {"band_gap_eV": 1.98, "gap_type": "direct", "valence_top_at": "Γ", "conduction_bottom_at": "Γ", "least_direct_gap_eV": 1.98, "band_gap_with_spin_orbit_eV": 1.96, "least_direct_gap_with_spin_orbit_eV": 1.96}, "ground_state": {"method": "r²SCAN", "program": "dft", "energy_above_hull_meV_per_atom": 29, "band_gap_eV": 1.12, "band_gap_with_spin_orbit_eV": 1.09, "magnetic_order": "none"}, "run_times": {"this_property": ["HSE06 single point with band energies (10 atoms, 5×5×5 k-mesh, bands at 3 k-points): 28 s on 16 vCPUs (Intel Xeon).", "HSE06 single point (10 atoms, 3×3×3 k-mesh): 8 s on 16 vCPUs (Intel Xeon).", "HSE06+SOC single point (10 atoms, 3×3×3 k-mesh): 60 s on 16 vCPUs (Intel Xeon).", "Together these used 26 vCPU-minutes."]}}